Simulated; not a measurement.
{"property": "adsorption energy", "adsorbate": "NEt3", "adsorbate_name": "triethylamine", "adsorbate_formula": "C6H15N", "surface": "bare Cu(111)", "series": ["Adsorption of NEt3 on the close-packed faces of bare metals, changing the metal", "Adsorption of NEt3 on the metals, nitrides and oxides that meet in selective deposition, changing the surface"], "definition": "The energy of the slab with one adsorbate, less those of the relaxed clean slab and the free adsorbate, so that a negative one means binding. It has no zero-point, thermal or spin–orbit term.", "method": "Plane-wave PAW DFT, with a dipole correction and Gaussian smearing of 0.2 eV, extrapolated to none. r²SCAN+rVV10 relaxed the slabs at a cutoff of 570 eV with a shifted 2×2 mesh, and their energies are single points with a shifted 4×4 mesh. rev-vdW-DF2 and vdW-DF2 each relaxed the lowest structure and its references again, with no search of its own (so a looser form may be lower in it) and with the slab scaled to its own lattice, at 510 eV (570 for vdW-DF2). The free adsorbate is in a box, at Γ with 0.01 eV of smearing, relaxed from a conformer that the learned potential OrbMol chose. The DFT code's cutoffs are the middle of a smooth edge, and its single points have its search for lower electronic states. The slab's runs have no spin.", "slab": "The slab was cut from the bulk crystal, with 4 atomic layers. The lowest 2 are held at the bulk's places. Its cell has 64 Cu, and one adsorbate on one side, which is 1.14 per nm².", "search": "The learned potential PET-MAD with D3 and another learned potential proposed poses from 240 starts and 48 further moves. DFT took a few steps in 10 trials, and went on to relax 4. The search was for the whole molecule, and didn't look for its reactions, whose products may lie much lower. Starts were put in contact, so a barrier may lie between the gas and a structure here.", "known_errors": "Against 16 measured energies of NH₃ and small organic molecules on Cu, Ag, Au and Pt, r²SCAN+rVV10 failed our check. It missed them by 0.22 eV on average (31% of their mean), always binding too strongly, and changes between like cases by 0.22 eV (42%). The other methods' errors in the energies were 11% in rev-vdW-DF2, 34% in vdW-DF2 and 55% in RPBE (4 cases). Against the RPA on its own structures, on Cu, Ru, Mo and TiN, r²SCAN+rVV10 bound molecules more strongly by 0.42 eV on average (44%, in 38 cases), and atoms and radicals by 0.45 eV (12%, in 17). rev-vdW-DF2 did so by 21% and 13%. In 70 random cases, two searches that were at least as thorough as this one differed by over 0.05 eV in five (by up to 1.2 eV, or about 50%), and in a sixth only one of them found a minimum with the molecule whole. So a lower structure is missed in a few per cent or more. In 25 cases, 1.3 to 2 times the area moved the energy by 0.02 eV on average (1%), and 0.19 at most. On ten metallic faces two more held layers moved CO's and O's energies by 0.06 eV on average (2%), and by 0.13 at most.", "adsorption_energy_eV": {"r²SCAN+rVV10": -1.0, "rev-vdW-DF2": -0.8, "vdW-DF2": -0.57}, "agreement": "The 3 functionals agree on the sign. They span 0.43 eV, or 43% of r²SCAN+rVV10's value.", "log10_of_the_desorption_rate_per_s": {"about": "Only an estimate, which takes the binding energy for the barrier. Its prefactor of 1e16 per second is assumed, and could be off by two or three powers of ten. Each 0.1 eV of error in the energy is about another, and r²SCAN+rVV10 mostly binds too strongly, so the true rate is probably higher, and may lie outside the range. A reaction may come first.", "150 °C": {"r²SCAN+rVV10": 4, "range_over_the_functionals": [4, 9]}, "300 °C": {"r²SCAN+rVV10": 7, "range_over_the_functionals": [7, 11]}}, "in_r²SCAN+rVV10": {"geometry": {"about": "A bond here is a distance within 0.4 Å of the sum of two covalent radii, or 0.3 Å with H, and a partial one within about 0.7 Å.", "binding": "Its H is near enough to the surface's Cu for a long or partial bond.", "bonds_to_the_surface": {"adsorbate H (which had bonds to 1 C) to surface Cu": {"ang": [2.02], "bond_index_ICOBI": [0.04]}}, "height_of_its_lowest_C_over_the_outermost_Cu_ang": 3.15, "its_most_changed_bonds_free_and_adsorbed_ang": {"C–H": [[1.106, 1.137], [1.107, 1.137], [1.106, 1.136], [1.091, 1.089]], "C–N": [[1.462, 1.445], [1.461, 1.445], [1.461, 1.445]]}, "largest_move_in_the_slab_but_for_H_ang": {"Cu": 0.02}, "shortest_distance_to_its_periodic_images_ang": 4.66}, "parts_of_the_energy_eV": {"straining_the_slab": 0.01, "straining_the_adsorbate": 0.12, "between_its_periodic_images_without_the_slab": -0.01, "joining_the_two_in_those_shapes": -1.12}, "rVV10's_term_within_the_whole_eV": -0.58, "bader_charges_e": {"net_on_the_adsorbate's_atoms": 0.11, "at_its_closest_bonds_before_and_after": {"adsorbate H (which had bonds to 1 C)": [-0.04, -0.04], "surface Cu": [-0.03, 0.0]}}, "dipole_of_the_free_adsorbate_debye": 0.47, "work_function_clean_and_covered_eV": [4.93, 3.84], "d_band_centre_of_the_clean_site_from_the_fermi_level_eV": {"Cu": -2.6}, "other_relaxed_structures": [{"binding": "Its N is bonded to 1 Cu of the surface.", "closest_bonds": ["adsorbate N (which had bonds to 3 C) to surface Cu, 2.33 Å"], "energy_from_the_same_zero_eV": -0.99}, {"binding": "Its N is bonded to 1 Cu of the surface.", "closest_bonds": ["adsorbate N (which had bonds to 3 C) to surface Cu, 2.35 Å"], "energy_from_the_same_zero_eV": -0.95}], "structure": {"about": "In Å, from the slab's nearest atom, with z along the outward normal.", "cell_ang": [[10.07, 0.0, 0.0], [-5.035, 8.721, 0.0], [0.0, 0.0, 27.0]], "adsorbate": ["C 1.23 1.01 3.51", "C 0.02 0.18 3.15", "N -1.26 0.73 3.54", "C -1.43 2.11 3.15", "C -2.75 2.75 3.52", "C -2.38 -0.10 3.15", "C -2.27 -1.57 3.51", "H 1.30 1.93 2.93", "H 2.13 0.43 3.29", "H 1.23 1.26 4.58", "H 0.02 0.03 2.02", "H 0.11 -0.82 3.56", "H -1.30 2.19 2.03", "H -0.60 2.69 3.57", "H -3.58 2.35 2.94", "H -2.70 3.82 3.31", "H -2.96 2.62 4.59", "H -2.51 -0.03 2.03", "H -3.29 0.32 3.57", "H -3.22 -2.06 3.30", "H -2.04 -1.69 4.57", "H -1.51 -2.09 2.92"], "nearest_atoms_of_the_slab": ["Cu 0.00 0.00 0.00", "Cu -1.26 2.19 0.00", "Cu -2.53 0.00 0.00", "Cu -1.26 -2.19 -0.02", "Cu 1.26 2.19 -0.02", "Cu -3.79 2.19 -0.02", "Cu 2.52 0.00 -0.01", "Cu -2.53 4.37 -0.01", "Cu -3.79 -2.18 -0.01", "Cu 1.26 -2.18 -0.01", "Cu -0.01 4.37 -0.01", "Cu -5.05 0.00 -0.01", "Cu -2.52 -4.36 -0.01", "Cu 3.77 2.19 -0.01", "Cu -5.04 4.37 -0.01"]}}, "as_the_other_functionals_relaxed_it": {"rev-vdW-DF2": {"lattice_longer_by_percent": 1.3, "distance_from_its_H_to_Cu_ang": 2.08}, "vdW-DF2": {"lattice_longer_by_percent": 5.4, "binding": "No atom of it is within bonding distance of the surface, and it has no ordinary hydrogen bond.", "distance_from_its_H_to_Cu_ang": 2.38}}, "orbital_levels_from_the_vacuum_eV": {"about": "An empty level within 1.2 eV of the vacuum is left out.", "r²SCAN+rVV10": {"free_adsorbate": {"highest_filled": -5.05}}}, "runs_below": "They are those on the slab with its adsorbate, and any that ran out of memory. The references' had like inputs, and are left out with their warnings. The first steps were stopped after six on purpose, which the DFT code can call a failure.", "run_times": ["relaxations with a learned potential, and not DFT (86 atoms): 42 s on one shared H100.", "search for poses with the learned potential PET-MAD-S 1.6.0 and D3 (86 atoms): 1,183 s on 16 vCPUs (AMD EPYC).", "r²SCAN+rVV10 first steps from several poses in the DFT code, 3 runs (86 atoms): 530 to 1,083 s each on 8 vCPUs (AMD EPYC).", "r²SCAN+rVV10 relaxation, 4 runs (86 atoms): 108 to 526 s each on 8 vCPUs (AMD EPYC).", "r²SCAN+rVV10 single point, 3 runs (86 atoms): 293 to 582 s each on 16 vCPUs (AMD EPYC).", "rev-vdW-DF2 relaxation (86 atoms): 552 s on 8 vCPUs (AMD EPYC).", "rev-vdW-DF2 single point (86 atoms): 108 s on 16 vCPUs (AMD EPYC).", "vdW-DF2 relaxation (86 atoms): 601 s on 8 vCPUs (AMD EPYC).", "vdW-DF2 single point (86 atoms): 80 s on 16 vCPUs (AMD EPYC)."]}